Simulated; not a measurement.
{"formula": "Ca2Ni2Ir", "space_group": "C2/c", "property": "Mössbauer parameters", "of": {"nucleus": "193Ir"}, "method": {"name": "r²SCAN", "program": "dft", "known_error": "These runs use's own PAW data, which differ from the ground state's."}, "notes": ["Spin–orbit coupling is left out, which can move the gradients at and beside Ir. In our tests it moved some heavy elements' by next to nothing, and Bi's in Bi₂Se₃ by over half."], "values": {"sites": {"Ir": {"isomer_shift_mm_per_s": 1.91, "quadrupole_splitting_mm_per_s": -1.61, "Vzz_1e21_V_per_m2": -10.3, "asymmetry": 0.36, "Vzz_axis": "towards a neighbouring Ni"}}}, "structure": {"cell": {"a": 8.856, "b": 5.405, "c": 8.044, "beta": 100.92}, "sites": [["Ca", "8f", 0.1525, 0.1138, 0.1563], ["Ni", "8f", 0.1161, 0.3828, 0.5016], ["Ir", "4e", 0, 0.6022, 0.25]], "relaxed_in": "r²SCAN", "starting_structure": "a calculated one from the Alexandria database"}, "ground_state": {"method": "r²SCAN", "program": "dft", "energy_above_hull_meV_per_atom": 69, "magnetic_order": "none"}, "notes_on_the_results": {"notes": ["The parameters are for atoms at rest. Velocities are for the γ ray of 73 keV. The splitting has the sign of eQVzz, for the ground level's tabulated quadrupole moment Q of +751 mb (Stone, IAEA, INDC(NDS)-0833, 2021).", "By Löwdin's projections in the DFT code, Ir's d orbitals hold 8.20 electrons, and dxy + dx²−y² − (dxz + dyz)/2 − dz² is +0.18, with z along the axis of Vzz. These counts move charge from anions to cations, so they compare only between sites with like neighbours, and to about 0.03 electron. A positive imbalance makes Vzz more positive, but uneven p orbitals, which aren't counted, often outweigh it.", "The isomer shift is against Ir metal, from the density at the nucleus by a straight line that is fitted to the measured shifts of 7 sites. So few sites make the known error itself unsure, and five of them are complex ions, which we calculated in salts of our own choice."]}, "run_times": {"this_property": ["r²SCAN single point with electric field gradients (10 atoms, 2,250 k-points): 51 s on 16 vCPUs (Intel Xeon).", "r²SCAN single point with electric field gradients on a coarser k-mesh as a check (10 atoms, 1,008 k-points): 4.4 min on 4 vCPUs (Intel Xeon).", "r²SCAN single point (10 atoms, 486 k-points): 18 s on 16 vCPUs (AMD EPYC).", "Together these used 36 vCPU-minutes."]}}